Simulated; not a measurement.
{"formula": "Zr3CTe3", "space_group": "P2_1/m", "property": "orbital make-up of the electronic states", "method": {"name": "r²SCAN, with Löwdin's projections of the states", "program": "our DFT code", "known_error": "In our tests on 61 crystals, our DFT code and VASP agreed within 0.05 eV on a centre and 1 point on a share nine times in ten, but another choice of orbitals often changes a share by 10 to 60% of itself, and typically moves a centre by 0.1 eV, or by 0.3 for an early metal's d and 0.7 for a metal's p."}, "notes": ["Our DFT code projects the states on free atoms' orbitals, made orthogonal by Löwdin's method, and our own script averages over energy, so counts and shares are approximate.", "A shell's centre is the mean energy of the middle 80% of its filled states, over all its element's atoms, and its marks are the means around their 10% and 90% points. Its count includes its share of the bonds, so a formally empty shell has one too.", "Energies are from the Fermi level, and states are counted down to −17 eV. A shell may have gaps between its marks, so its centre is a mean and needn't be a level. Weight in a distant band can pull a mark far out, and the centre too.", "Densities of states are of both spins, and are converged to about 5%, except beside narrow peaks and in dips. Those at the Fermi level are averaged over about 0.1 eV, so beside a steep edge they take in its tail.", "The rest of the states lies in shells that aren't named, such as most elements' outer s, or in no orbital, as between the atoms. Most metals' empty p shells aren't projected on, so their neighbours' counts and shares take in part of that weight.", "These states are calculated without spin–orbit coupling, which would split Te 5p."], "structure": {"cell": {"a": 8.034, "b": 3.695, "c": 11.058, "beta": 91.47}, "sites": [["Zr", "2e", 0.0897, 0.25, 0.3999], ["Zr", "2e", 0.1125, 0.25, 0.8217], ["Zr", "2e", 0.7009, 0.25, 0.3842], ["C", "2e", 0.1151, 0.25, 0.615], ["Te", "2e", 0.1466, 0.25, 0.1269], ["Te", "2e", 0.6186, 0.25, 0.632], ["Te", "2e", 0.6227, 0.25, 0.1287]], "relaxed_in": "r²SCAN", "starting_structure": "a calculated one from the Alexandria database"}, "values": {"filled_shells": {"Zr 4d": {"electrons_per_atom": 2.9, "centre_eV": null, "lower_mark_eV": null, "upper_mark_eV": -0.7}, "C 2p": {"electrons_per_atom": 3.3, "centre_eV": -3.31, "lower_mark_eV": -4.6, "upper_mark_eV": -2.5}, "Te 5s": {"electrons_per_atom": 1.8, "centre_eV": -11.24, "lower_mark_eV": -12.1, "upper_mark_eV": -8.2}, "Te 5p": {"electrons_per_atom": 4.4, "centre_eV": -2.85, "lower_mark_eV": -4.8, "upper_mark_eV": -1.1}}, "states_at_the_fermi_level_per_eV_per_atom": 0.27, "mean_states_per_eV_per_atom_in_ranges_from_the_fermi_level": {"−1.5 to 0 eV": 0.45, "−0.3 to 0 eV": 0.29, "0 to 0.3 eV": 0.21, "0 to 1.5 eV": 0.41}, "shares_at_the_fermi_level_percent": {"Zr 4d": 71, "Te 5p": 24, "C 2p": 2, "the rest": 3}, "states_at_the_fermi_level_per_eV_per_atom_of_its_element": {"Zr 4d": 0.44, "C 2p": 0.039, "Te 5s": 0.003, "Te 5p": 0.15}}, "ground_state": {"method": "r²SCAN", "program": "our DFT code", "energy_above_hull_meV_per_atom": 40, "magnetic_order": "none"}, "notes_on_the_results": {"notes": ["Part of Zr 4d lies far down, among the s bands, which pull its lower mark down to −7.7 eV, and can pull its centre too, which comes out at −2.73 eV, so neither is given as a value.", "Within 1.5 eV of the Fermi level the density of states, per eV and atom and averaged over about 0.1 eV, is highest (0.80) at the lower end of that range. Within 1.5 eV of the Fermi level it is lowest (0.20) at +0.25 eV."]}, "run_times": {"this_property": ["Our DFT code, r²SCAN single point with density of states (14 atoms, 200 k-points, 864-point k-mesh for the density of states): 75 s on 16 vCPUs (AMD EPYC)."]}}